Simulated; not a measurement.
{"formula": "Ti6ZnIn3", "space_group": "P2_1/m", "property": "relaxed structure and formation energy", "method": {"name": "r²SCAN", "program": "dft", "known_error": "On alloys and other crystals with few anions or none in our tests, it missed measured formation enthalpies by 0.05 eV per atom and volumes by 1.5% on average. Its competing phases and elements may have used any of our builds. Put on one zero, their energies agreed within 0.13 meV per atom in nine of ten, but about one magnetic run in fifty ended in another state."}, "notes": ["A learned potential took the relaxation's first steps, and DFT finished it. No distortion of lower symmetry was looked for, except any that an order of spins or orbitals brings, so the crystal may be unstable against one.", "The hull is built from a list of measured and predicted phases of these elements, in the same method. Most of those were relaxed by a learned potential and then loosely by DFT, which in a few left the potential's cell as it was.", "In our tests the cohesive energies of 22 transition metals missed by 0.4 eV per atom on average, and a compound carries its elements' errors in proportion.", "The states at the Fermi level are averaged over about 0.1 eV.", "A label such as Ti1 counts that element's sites, in the structure's order.", "The formation energy is relative to ω-Ti (lower in r²SCAN than its usual form), hcp Zn and tetragonal In.", "Our list of phases has no other structure of this formula, so none was compared.", "r²SCAN can give a metal moments that are too large, or that the real one lacks, and can choose the wrong order."], "structure": {"cell": {"a": 7.99, "b": 4.732, "c": 10.519, "beta": 113.62}, "sites": [["Ti", "2e", 0.063, 0.25, 0.3555], ["Ti", "2e", 0.1531, 0.25, 0.6605], ["Ti", "2e", 0.2412, 0.25, 0.9553], ["Ti", "2e", 0.4589, 0.25, 0.5638], ["Ti", "2e", 0.6871, 0.25, 0.1727], ["Ti", "2e", 0.8742, 0.25, 0.7746], ["Zn", "2e", 0.968, 0.25, 0.0639], ["In", "2e", 0.3621, 0.25, 0.2635], ["In", "2e", 0.5514, 0.25, 0.8714], ["In", "2e", 0.771, 0.25, 0.4715]], "relaxed_in": "r²SCAN", "before_relaxation": {"source": "a calculated one from the Alexandria database", "space_group": "P2_1/m", "cell": {"a": 8.005, "b": 4.755, "c": 10.321, "beta": 112.42}, "sites": [["Ti", "2e", 0.0493, 0.25, 0.3578], ["Ti", "2e", 0.1548, 0.25, 0.6711], ["Ti", "2e", 0.2344, 0.25, 0.9596], ["Ti", "2e", 0.4508, 0.25, 0.5711], ["Ti", "2e", 0.6801, 0.25, 0.1815], ["Ti", "2e", 0.8629, 0.25, 0.7809], ["Zn", "2e", 0.9646, 0.25, 0.0712], ["In", "2e", 0.3595, 0.25, 0.2706], ["In", "2e", 0.5485, 0.25, 0.8783], ["In", "2e", 0.7731, 0.25, 0.4796]]}}, "values": {"formation_energy_eV_per_atom": -0.209, "energy_above_hull_meV_per_atom": 41, "cohesive_energy_eV_per_atom": 3.89, "band_gap_eV": 0.0, "states_at_fermi_level_per_eV_per_atom": 0.43, "unenhanced_sommerfeld_coefficient_mJ_per_K2_per_mol_of_atoms": 1.01, "density_g_per_cm3": 6.35, "volume_Å3_per_atom": 18.22, "magnetic_order": "antiferromagnetic", "kind_of_order_is_decided_in_this_method": true, "net_moment_μB_per_formula_unit": 0.0, "dimensions_of_bonding": 3, "is_polar": false, "nearest_neighbours_Å": {"Ti–Ti": 2.78, "Ti–Zn": 2.83, "Ti–In": 2.9}, "neighbours": {"Ti1": "7 Ti at 2.84 to 3.04 Å, 1 Zn at 2.85 Å and 4 In (1 at 2.92, 2 at 2.96 and 1 at 3.04 Å) [anticuboctahedron]", "Ti2": "8 Ti at 2.89 to 3.00 Å and 4 In (1 at 2.90, 2 at 2.93 and 1 at 3.07 Å) [anticuboctahedron]", "Ti3": "5 Ti (1 at 2.78, 3 at 2.89 and 1 at 3.38 Å), 3 Zn (1 at 2.84 and 2 at 2.86 Å) and 4 In (1 at 2.94, 1 at 2.99 and 2 at 3.04 Å) [anticuboctahedron]", "Ti4": "5 Ti at 2.92 to 3.17 Å and 7 In at 2.93 to 3.02 Å [anticuboctahedron]", "Ti5": "6 Ti (5 at 2.84 to 2.92 and 1 at 3.38 Å), 1 Zn at 2.90 Å and 5 In at 2.91 to 3.11 Å [anticuboctahedron]", "Ti6": "5 Ti at 2.78 to 3.17 Å, 3 Zn (1 at 2.83 and 2 at 2.89 Å) and 4 In (2 at 2.95, 1 at 2.96 and 1 at 3.13 Å) [anticuboctahedron]", "Zn": "8 Ti at 2.83 to 2.90 Å, 2 Zn at 2.87 Å and 2 In at 3.00 and 3.13 Å [anticuboctahedron]", "In1": "8 Ti at 2.92 to 3.11 Å, 3 In (2 at 2.98 and 1 at 3.12 Å) and 1 Zn at 3.00 Å [anticuboctahedron]", "In2": "9 Ti at 2.91 to 3.13 Å, 2 In at 2.98 Å and 1 Zn at 3.13 Å [anticuboctahedron]", "In3": "11 Ti at 2.90 to 3.04 Å and 1 In at 3.12 Å [anticuboctahedron]"}, "lowest_mixture_of_other_formulas": [{"formula": "Ti2In", "space_group": "I4/mmm", "share_of_atoms": 0.6, "formation_energy_eV_per_atom": -0.227, "structure_is_from": "OQMD"}, {"formula": "Ti2ZnIn", "space_group": "P4/mmm", "share_of_atoms": 0.4, "formation_energy_eV_per_atom": -0.283, "structure_is_from": "Alexandria"}], "energy_above_that_mixture_meV_per_atom": 41}, "run_times": {"relaxation_and_ground_state": ["The learned potential PET-MAD, first guess at the structure, which DFT may not use (20 atoms): 12 s on 4 vCPUs (AMD EPYC).", "r²SCAN single point, with its SCF unconverged (20 atoms, 32 k-points, spin-polarised): 3.4 min on 4 vCPUs (Intel Xeon).", "r²SCAN single point, 4 runs (20 atoms, spin-polarised): from 1.9 min to 15 min (both of those: 120 k-points, light settings) on 16 vCPUs, summing to 25 min.", "r²SCAN relaxation, 5 runs (spin-polarised, 6 steps): from 92 s (20 atoms, 120 k-points) to 3.9 min (40 atoms, 60 k-points) on 16 vCPUs (Intel Xeon), summing to 11 min.", "r²SCAN single point, 64 runs: from 9 s (20 atoms, 120 k-points, light settings) to 4.5 min (40 atoms, 60 k-points, spin-polarised, light settings) on 16 vCPUs, summing to 75 min.", "r²SCAN single point with band energies (40 atoms, 140 k-points, bands at 117 k-points, spin-polarised): 4.9 min on 16 vCPUs (Intel Xeon).", "Together these used 31 vCPU-hours."]}}